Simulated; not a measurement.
{"formula": "CeNi4PdH7", "space_group": "F-43m", "property": "orbital make-up of the electronic states", "method": {"name": "r²SCAN, with Löwdin's projections of the states", "program": "our DFT code", "known_error": "In our tests on 61 crystals, our DFT code and VASP agreed within 0.05 eV on a centre and 1 point on a share nine times in ten, but another choice of orbitals often changes a share by 10 to 60% of itself, and typically moves a centre by 0.1 eV, or by 0.3 for an early metal's d and 0.7 for a metal's p."}, "notes": ["Our DFT code projects the states on free atoms' orbitals, made orthogonal by Löwdin's method, and our own script averages over energy, so counts and shares are approximate.", "A shell's centre is the mean energy of the middle 80% of its filled states, over all its element's atoms, and its marks are the means around their 10% and 90% points. Its count includes its share of the bonds, so a formally empty shell has one too.", "Energies are from the Fermi level, and states are counted down to −12 eV, or −17 for Ce 5d. A shell may have gaps between its marks, so its centre is a mean and needn't be a level. Weight in a distant band can pull a mark far out, and the centre too.", "Densities of states are of both spins, and are converged to about 5%, except beside narrow peaks and in dips. Those at the Fermi level are averaged over about 0.1 eV, so beside a steep edge they take in its tail.", "The rest of the states lies in shells that aren't named, such as most elements' outer s, or in no orbital, as between the atoms. Most metals' empty p shells aren't projected on, so their neighbours' counts and shares take in part of that weight.", "The d shell of Ce is wide enough to take in part of the neighbours' states, so its weight in the filled states and at the Fermi level can be too high.", "These states are calculated without spin–orbit coupling, which would split Ce 4f.", "The remaining notes are on the crystal's structure and ground state.", "r²SCAN leaves the 4f electron of trivalent Ce at the Fermi level, which can make an insulator a metal. A partly filled 4f shell has several states in r²SCAN, and a calculation can end in one that is up to 0.1 eV per atom above the lowest.", "r²SCAN can give a metal moments that are too large, or that the real one lacks, and can choose the wrong order."], "caution": "Some of these results are doubtful; see the notes after them.", "values": {"filled_shells": {"Ce 5d": {"electrons_per_atom": 2.1, "centre_eV": -4.0, "lower_mark_eV": -8.1, "upper_mark_eV": -1.1}, "Ce 4f": {"electrons_per_atom": 1.3, "centre_eV": -0.3, "lower_mark_eV": -2.5, "upper_mark_eV": 0.0}, "Ni 3d": {"electrons_per_atom": 8.9, "centre_eV": -2.0, "lower_mark_eV": -4.1, "upper_mark_eV": -1.0}, "Pd 4d": {"electrons_per_atom": 9.2, "centre_eV": -3.73, "lower_mark_eV": -6.7, "upper_mark_eV": -1.8}, "H 1s": {"electrons_per_atom": 1.2, "centre_eV": -7.16, "lower_mark_eV": -9.1, "upper_mark_eV": -3.6}}, "states_at_the_fermi_level_per_eV_per_atom": 0.22, "mean_states_per_eV_per_atom_in_ranges_from_the_fermi_level": {"−1.5 to 0 eV": 0.67, "−0.3 to 0 eV": 0.46, "0 to 0.3 eV": 0.1, "0 to 1.5 eV": 0.36}, "shares_at_the_fermi_level_percent": {"Ce 4f": 76, "Ni 3d": 14, "H 1s": 3, "Pd 4d": 3, "Ce 5d": 2, "the rest": 2}, "states_at_the_fermi_level_per_eV_per_atom_of_its_element": {"Ce 5d": 0.069, "Ce 4f": 2.16, "Ni 3d": 0.099, "Pd 4d": 0.071, "H 1s": 0.013}}, "structure": {"cell": {"a": 7.547}, "sites": [["Ce", "4a", 0, 0, 0], ["Ni", "16e", 0.6244, 0.6244, 0.6244], ["Pd", "4c", 0.25, 0.25, 0.25], ["H", "4b", 0.5, 0.5, 0.5], ["H", "24g", 0, 0.25, 0.25]], "relaxed_in": "r²SCAN", "starting_structure": "a calculated one, made by putting other elements into a structure from the Materials Project or the Crystallography Open Database and relaxing it with the learned potential PET-OMat"}, "ground_state": {"method": "r²SCAN", "program": "our DFT code", "energy_above_hull_meV_per_atom": null, "magnetic_order": "ferromagnetic", "kind_of_order_is_decided_in_this_method": false}, "notes_on_the_results": {"notes": ["Averaged over about 0.1 eV, the curve that gives the ranges' means has 0.425 at its own Fermi level, so the figures at the Fermi level depend much on how the states are smeared and sampled.", "Within 1.5 eV of the Fermi level the density of states, per eV and atom and averaged over about 0.1 eV, is highest (1.82) at the lower end of that range. Within 1.5 eV of the Fermi level it is lowest (0.022) at +1.45 eV.", "The remaining notes are on the crystal's structure and ground state.", "The magnetic order is undecided, since the lowest states are too close to rank with confidence."]}, "run_times": {"this_property": ["Our DFT code, r²SCAN single point with density of states, 2 runs (13 atoms, 15×15×15 k-mesh for the density of states, spin-polarised): 50 s (8×8×8 k-mesh) and 76 s (12×12×12 k-mesh) on 16 vCPUs (Intel Xeon)."]}}